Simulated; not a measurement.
{"formula": "KNa2Tl3F6", "space_group": "C2/m", "property": "band gap", "method": {"name": "HSE06, without phonons or spin–orbit coupling, but for the values that name the coupling", "program": "dft", "known_error": "In our tests on ten halides of Tl or Pb, HSE06 without spin–orbit coupling missed the measured gap by 0.3 eV on average, either way."}, "notes": ["HSE06's band edges were sought on its k-mesh, at points where the ground state's bands lie at or near their edges, and where its own levels pointed to a narrower gap. So a place that symmetry doesn't fix is usually taken from those bands, and is only rough.", "The change that spin–orbit coupling makes to the gap is from HSE06 made self-consistent with it.", "In our tests on five halides of Tl or Pb, HSE06's gap with the coupling was 0.4 to 1.0 eV narrower than the measured one.", "Coordinates of k are in the reciprocal axes of the conventional cell."], "structure": {"cell": {"a": 16.516, "b": 3.59, "c": 7.502, "beta": 105.69}, "sites": [["K", "2a", 0, 0, 0], ["Na", "4i", 0.3285, 0, 0.6602], ["Tl", "2c", 0, 0, 0.5], ["Tl", "4i", 0.3293, 0, 0.1879], ["F", "4i", 0.1773, 0, 0.1342], ["F", "4i", 0.1831, 0, 0.5653], ["F", "4i", 0.4698, 0, 0.7407]], "relaxed_in": "r²SCAN", "starting_structure": "a calculated one from the Alexandria database"}, "values": {"band_gap_eV": 3.68, "gap_type": "indirect", "valence_top_at": "near k = (1, 0.35, 0)", "conduction_bottom_at": "zone-boundary point k = (0.5, 0.5, 0)", "least_direct_gap_eV": 3.87, "least_direct_gap_at": "near k = (0.72, 0.48, −0.24)", "band_gap_with_spin_orbit_eV": 3.52, "least_direct_gap_with_spin_orbit_eV": 3.71}, "ground_state": {"method": "r²SCAN", "program": "dft", "energy_above_hull_meV_per_atom": 55, "band_gap_eV": 3.15, "band_gap_with_spin_orbit_eV": 2.98, "magnetic_order": "none"}, "run_times": {"this_property": ["HSE06 single point with band energies, 2 runs (12 atoms): 16 s (25 k-points, bands at 3 k-points) and 27 s (36 k-points, bands at 7 k-points) on 16 vCPUs (Intel Xeon).", "HSE06+SOC single point with band energies (12 atoms, 25 k-points, bands at 3 k-points): 1.9 min on 16 vCPUs (Intel Xeon).", "Together these used 43 vCPU-minutes."]}}